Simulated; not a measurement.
{"film": "amorphous InGaZnO₄ (cooled at 3 K/ps)", "defect": "an oxygen vacancy", "method": "Plane-wave PAW DFT in VASP 6.6.1, with the potentials In_d, Ga_d_GW, Zn, O and H, at 450 eV, in a periodic amorphous cell of about 72 metal atoms, made self-consistent at the one k-point (¼, ¼, ¼). Each run begins with a rough one in PBEsol, which in a charged cell gives a BRMIX warning, as it starts from neutral atoms. Every run is a single point at a structure that r²SCAN relaxed in our DFT code, in a cell that a learned potential had quenched. A defect's structure is a minimum from a search about one site. It needn't be the lowest there, nor its charge the stable one. The cell has one defect for about 100 O, and a uniform background cancels any charge. Its O are matched to the perfect film's by the least movement, which also names any vacant site, and a distance from the defect is from the nearest of that site and its H. r²SCAN and LAK are meta-GGAs, and HSE06 is a screened hybrid. A hyperfine coupling, as ESR or ENDOR sees it, is between the cell's one unpaired electron and a nucleus, with the atoms at rest, scalar relativity and no spin–orbit coupling. It has an isotropic (Fermi contact) part and a dipolar one, and its principal values include both. The core's polarisation is included for O, and left out for the metals. The nuclear g-factors are 5.586 for ¹H, −0.758 for ¹⁷O, 1.231 for ¹¹⁵In, 1.344 for ⁶⁹Ga and 0.350 for ⁶⁷Zn, from PySCF's table. An atom's spin is that within its own sphere, so the atoms' spins add up to less than one, and H's small sphere holds only about 37% of a neutral H atom's. The spread is the share of the atoms over which the spin lies, by the participation ratio of their spins' sizes. The pattern's standard deviation is that in field of all the ESR lines together, resolved splittings included, from the couplings of all the cell's In, Ga and H, taken as those isotopes, over all directions, at a g of 2 and in a much greater field. It isn't one line's width, and where one nucleus gives most of it, ESR may see separate lines. In, Ga and Zn count as bonded to O within 2.65, 2.35 and 2.5 Å, and to H within 2.45, 2.2 and 2.25, and H to O within 1.3.", "film's_making": "The film is modelled by 8 cubic, periodic and stoichiometric cells of 168 atoms, with no surface and no hydrogen of their own. A learned potential cooled each from a melt, at 3 K/ps from 1,900 to 700 K, at no pressure. r²SCAN relaxed the cells to zero pressure, though a cube keeps a shear stress of about 1 GPa, and aged them: it put a vacancy (neutral, and +2) or a proton at each O, or a hydride beside each metal atom, relaxed, undid that and relaxed again, and kept any form that was over 0.04 eV lower with no O–O or metal–metal bond. A wider search can still find lower ones. A sputtered or ALD film isn't made so, and its structure may differ.", "known_errors": "Such a form is almost never the stable one, and many sites have none. Of about 2,100, 99% lay over the mean of the two neighbouring charges in HSE06, and a neutral H atom by 1.7 to 3.2 eV. In eight small radicals in r²SCAN, each element's largest principal values were on average within 3% of those of PySCF with all electrons. In another, whose spin lies in a p orbital of O, r²SCAN's isotropic part there was 50% too large, and HSE06's 4%. At a Zn with spin in its d shell, the core's term that is left out can exceed the isotropic coupling. In six defects' cells in r²SCAN, four k-points moved the largest isotropic coupling by at most 3%, though in three the gap closed, so a larger cell, which wasn't tried, might not hold the electron so. LAK's and HSE06's values are at r²SCAN's structure, and would differ at their own. No second code has repeated a film.", "lab_check": "Against the largest principal values at ten nuclei, of interstitial Zn in ZnSe, H in CaF₂, muonium in MgO and the radicals ZnH, GaO and InO, HSE06's median miss was 5%, with eight within 30%, which passes our bars of 15% and three quarters. r²SCAN's was 5%, and LAK's 6%. But the only Ga and In among them, in GaO and InO, were 46 and 68% too small in HSE06, 30 and 44% in r²SCAN, and 10 and 12% in LAK. We found no measured coupling of a vacancy, or in a film.", "series": "Hyperfine couplings: oxygen vacancies in amorphous InGaZnO₄ (cooled at 3 K/ps)", "cell": {"name": "cell 6, site 148", "atoms_with_no_defect": "In24 Ga24 Zn24 O96", "side_Å": 12.9, "film's_density_g/cm³": 5.88}, "charge": "+1", "metals_about_the_vacant_site_in_the_perfect_film": "InGaZn", "atoms_within_4_Å_of_the_defect_or_described_below,_by_their_numbers_in_this_cell,_xyz_in_Å": "the vacant site: 0.00 0.00 0.00; Ga 47: -0.94 -0.07 -1.62; In 13: 1.28 -1.42 0.76; O 127: 0.69 0.28 2.05; Zn 56: -0.67 1.41 1.53; O 115: -0.63 -2.48 0.52; O 113: 0.23 -0.75 -2.92; O 147: -0.54 2.97 0.47; O 155: -1.37 1.63 -2.22; O 112: 2.00 -2.11 -1.23; O 153: 2.25 2.31 -0.30; O 103: -2.56 -0.98 -1.75; Ga 25: -0.89 3.17 -1.37; O 140: 3.36 -0.32 1.17; O 117: -2.29 1.31 2.52; O 108: 0.50 -2.10 2.94; Ga 34: 3.55 1.03 -0.15; Ga 38: -1.19 -2.67 2.27; Ga 27: 0.53 -0.44 3.77; In 21: -2.74 -2.19 -3.49; In 19: 0.68 -2.88 -2.74", "electrons": "one more than O²⁻, OH⁻, H⁻ and H₂ need", "spin's_spread": {"r²SCAN": 0.033, "LAK": 0.034, "HSE06": 0.029}, "atom_with_the_most_spin_in_its_sphere": {"r²SCAN": "Ga 47", "LAK": "Ga 47", "HSE06": "Ga 47"}, "nuclei,_which_are_any_H_and_the_atoms_with_the_most_spin_or_contact_density": [{"nucleus": "⁶⁹Ga of atom 47", "neighbours": "O at 1.85, 1.87 and 1.87 Å; nearest metal Ga at 3.15 Å", "from_the_defect_Å": 1.87, "in_the_perfect_film": "O at 1.82, 1.82, 1.86 and 1.86 Å; nearest metal Ga at 3.19 Å", "moved_from_there_Å": 0.07, "spin_in_s,_p_and_d": {"r²SCAN": "0.126 0.110 0.003", "LAK": "0.128 0.108 0.001", "HSE06": "0.130 0.113 0.006"}, "isotropic_coupling_MHz": {"r²SCAN": 2446, "LAK": 2531, "HSE06": 2504}, "principal_values_MHz": {"r²SCAN": [2376, 2377, 2584], "LAK": [2457, 2458, 2678], "HSE06": [2431, 2432, 2649]}}, {"nucleus": "¹⁷O of atom 113", "neighbours_(and_how_many_O_each_metal_has)": "Ga at 1.83 Å (4 O), Ga at 1.87 Å (3 O), In at 2.19 Å (5 O)", "from_the_defect_Å": 3.03, "in_the_perfect_film": "Ga at 1.84 Å (4 O), Ga at 1.86 Å (4 O), In at 2.16 Å (5 O)", "moved_from_there_Å": 0.02, "spin_in_s,_p_and_d": {"r²SCAN": "0.006 0.047 0.000", "LAK": "0.006 0.052 0.000", "HSE06": "0.007 0.046 0.000"}, "isotropic_coupling_MHz": {"r²SCAN": -57.4, "LAK": -58.1, "HSE06": -59.3}, "principal_values_MHz": {"r²SCAN": [-47.7, -47.8, -76.7], "LAK": [-48.1, -48.6, -77.7], "HSE06": [-49.6, -49.8, -78.5]}}, {"nucleus": "¹⁷O of atom 155", "neighbours_(and_how_many_O_each_metal_has)": "Ga at 1.82 Å (4 O), Ga at 1.85 Å (3 O), Zn at 2.03 Å (5 O)", "from_the_defect_Å": 3.08, "in_the_perfect_film": "Ga at 1.81 Å (4 O), Ga at 1.82 Å (4 O), Zn at 2.01 Å (5 O)", "moved_from_there_Å": 0.29, "spin_in_s,_p_and_d": {"r²SCAN": "0.005 0.047 0.000", "LAK": "0.005 0.051 0.000", "HSE06": "0.006 0.046 0.000"}, "isotropic_coupling_MHz": {"r²SCAN": -47.7, "LAK": -48.8, "HSE06": -48.5}, "principal_values_MHz": {"r²SCAN": [-37.7, -38.1, -67.1], "LAK": [-39.1, -39.3, -68.1], "HSE06": [-38.4, -39.2, -67.8]}}, {"nucleus": "¹¹⁵In of atom 13", "neighbours": "O at 2.16, 2.20, 2.22, 2.23, 2.39 and 2.42 Å; nearest metal Ga at 3.15 Å", "from_the_defect_Å": 2.05, "in_the_perfect_film": "O at 2.07, 2.14, 2.19, 2.20, 2.30 and 2.35 Å; nearest metal Ga at 3.17 Å", "moved_from_there_Å": 0.26, "spin_in_s,_p_and_d": {"r²SCAN": "0.009 0.006 0.003", "LAK": "0.007 0.005 0.004", "HSE06": "0.010 0.007 0.003"}, "isotropic_coupling_MHz": {"r²SCAN": 272, "LAK": 198, "HSE06": 282}, "principal_values_MHz": {"r²SCAN": [261, 262, 292], "LAK": [188, 188, 219], "HSE06": [270, 270, 305]}}, {"nucleus": "¹¹⁵In of atom 21", "neighbours": "O at 2.12, 2.13, 2.16, 2.18 and 2.23 Å; nearest metal Zn at 2.90 Å", "from_the_defect_Å": 4.95, "in_the_perfect_film": "O at 2.09, 2.16, 2.17, 2.17 and 2.20 Å; nearest metal Zn at 2.91 Å", "moved_from_there_Å": 0.07, "spin_in_s,_p_and_d": {"r²SCAN": "0.004 0.002 0.000", "LAK": "0.004 0.002 0.000", "HSE06": "0.004 0.002 0.000"}, "isotropic_coupling_MHz": {"r²SCAN": 122, "LAK": 103, "HSE06": 108}, "principal_values_MHz": {"r²SCAN": [119, 120, 127], "LAK": [100, 100, 108], "HSE06": [106, 106, 113]}}, {"nucleus": "¹¹⁵In of atom 19", "neighbours": "O at 2.07, 2.08, 2.15, 2.19 and 2.30 Å; nearest metal Ga at 3.04 Å", "from_the_defect_Å": 4.04, "in_the_perfect_film": "O at 2.05, 2.11, 2.16, 2.16 and 2.36 Å; nearest metal Ga at 3.03 Å", "moved_from_there_Å": 0.17, "spin_in_s,_p_and_d": {"r²SCAN": "0.002 0.000 0.000", "LAK": "0.001 -0.001 0.000", "HSE06": "0.002 0.000 0.000"}, "isotropic_coupling_MHz": {"r²SCAN": 51.1, "LAK": 35.0, "HSE06": 49.7}, "principal_values_MHz": {"r²SCAN": [50.7, 51.0, 51.6], "LAK": [34.6, 34.9, 35.4], "HSE06": [49.2, 49.5, 50.4]}}], "ESR_pattern's_standard_deviation_mT": {"whole": {"r²SCAN": 102.7, "LAK": 103.9, "HSE06": 105.0}, "without_the_nucleus_that_adds_most": {"r²SCAN": 31.4, "LAK": 23.5, "HSE06": 31.6}}, "run_times": ["r²SCAN single point with spin, and hyperfine couplings, in VASP (167 atoms): 2,612 s on 16 vCPUs (AMD EPYC).", "LAK single point with spin, and hyperfine couplings, in VASP (167 atoms): 2,009 s on 16 vCPUs (Intel Xeon).", "HSE06 single point with spin, and hyperfine couplings, in VASP (167 atoms): 5,292 s on 32 vCPUs (Intel Xeon)."]}